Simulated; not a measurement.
{"formula": "Ru2Ge3", "space_group": "P-4c2", "property": "large polarons", "method": {"name": "r²SCAN, by Fröhlich's model and Feynman's solution of it, from the band masses, the Born charges and the vibrations at Γ", "program": "dft", "known_error": "In our tests on six simple semiconductors and halides, the electrons' coupling lay within 20% of the value that follows from measurements in five (listed by Devreese, arXiv:cond-mat/0004497) and was half of it in CuCl (whose measured phonon we took from memory), and holes, edges of d or f bands and compounds of Pb, Bi or Po weren't tested."}, "notes": ["The remaining notes are on the crystal's structure and ground state.", "A real form can lie above another if it is made at high pressure or temperature. DFT can also misrank two forms, as r²SCAN puts rutile above anatase, and hcp Co above bcc.", "In an intermetallic compound, boride, carbide or silicide of a transition metal, the gap in r²SCAN can be too wide as well as too narrow."], "caution": "Some of these results are doubtful; see the notes after them.", "values": {"electron_frohlich_coupling": null, "electron_polaron_binding_meV": null, "electron_polaron_mass_m_e": null, "hole_frohlich_coupling": null, "hole_polaron_binding_meV": null, "hole_polaron_mass_m_e": null, "mean_longitudinal_polar_phonon_meV": null}, "structure": {"cell": {"a": 5.736, "c": 9.278}, "sites": [["Ru", "2a", 0, 0, 0.25], ["Ru", "2d", 0.5, 0.5, 0], ["Ru", "4i", 0, 0.5, 0.1233], ["Ge", "4e", 0.3265, 0.3265, 0.25], ["Ge", "8j", 0.1517, 0.2823, 0.9143]], "relaxed_in": "r²SCAN", "starting_structure": "a calculated one from the Materials Project"}, "ground_state": {"method": "r²SCAN", "program": "dft", "energy_above_hull_meV_per_atom": 6, "magnetic_order": "none"}, "notes_on_the_results": {"notes": ["A vibration at Γ is too near zero to tell whether the crystal would distort. It lies at 17i cm⁻¹, and its kinetic energy is 78% Ge and 22% Ru. The model can't be solved with that vibration. ε∞, which doesn't depend on the vibrations, is 23.10.", "The remaining notes are on the crystal's structure and ground state.", "The crystal lies 6 meV per atom above another structure of this formula, one from the Materials Project in space group Pbcn."]}, "run_times": {"this_property": ["r²SCAN DFPT Γ-point phonons, permittivity and Born charges with their ground state (20 atoms, 128 k-points, further k-points of its own for the field's response): 5.1 min on 16 vCPUs (AMD EPYC).", "r²SCAN DFPT Γ-point phonons with their ground state (20 atoms, 512 k-points): 8.9 min on 16 vCPUs (AMD EPYC).", "r²SCAN single point with band energies (20 atoms, 72 k-points, bands at 49 k-points): 16 s on 16 vCPUs (AMD EPYC).", "Together these used 3.8 vCPU-hours."]}}